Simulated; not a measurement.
{"formula": "La6Au5Zn", "space_group": "Immm", "property": "plasma frequency and Fermi velocity", "method": {"name": "r²SCAN", "program": "The DFT code and BoltzTraP2 26.3.1", "known_error": "In our tests on 28 metals, its plasma frequencies missed the measured ones by 13% in the median and were mostly too high, most of all in the magnets Fe and FeSn, at 1.7 and 2.6 times the measured."}, "notes": ["BoltzTraP2 interpolated the bands from 2002 irreducible k-points. The sums over the Fermi surface are at 300 K, without spin–orbit coupling. The plasma frequency is Drude's, unscreened. All electrons are taken to have one mean free path λ, which isn't calculated. Correlations that make electrons heavier are left out."], "values": {"plasma_frequency_eV": 4.2, "rms_fermi_velocity_1e5_m_per_s": 5.14, "resistivity_times_mean_free_path_1e-16_ohm_m2": 15.5, "lowest_plasma_frequency_eV": 3.96, "highest_plasma_frequency_eV": 4.53, "resistivity_times_mean_free_path_along_best_axis_1e-16_ohm_m2": 13.2, "resistivity_times_mean_free_path_along_worst_axis_1e-16_ohm_m2": 17.6}, "structure": {"cell": {"a": 5.302, "b": 7.55, "c": 16.093}, "sites": [["La", "4g", 0, 0.2445, 0], ["La", "8l", 0, 0.2507, 0.3315], ["Au", "2b", 0, 0.5, 0.5], ["Au", "4i", 0, 0, 0.1685], ["Au", "4j", 0.5, 0, 0.3478], ["Zn", "2c", 0.5, 0.5, 0]], "relaxed_in": "r²SCAN", "starting_structure": "a calculated one from the Alexandria database"}, "ground_state": {"method": "r²SCAN", "program": "dft", "energy_above_hull_meV_per_atom": 51, "magnetic_order": "none"}, "notes_on_the_results": {"notes": ["The plasma frequency is 4.53 eV along a, 4.10 along b and 3.96 along c, with a root mean square of 4.20. On their own k-mesh, these sums have 0.69 states per eV and atom at the Fermi level.", "The resistivity times λ is 13.2 × 10⁻¹⁶ Ω m² along a, 16.4 along b and 17.6 along c, with a harmonic mean of 15.5."]}, "run_times": {"this_property": ["r²SCAN single point with band energies, 11 runs (12 atoms, 144 k-points): from 12 s (bands at 48 k-points) to 61 s (bands at 667 k-points) on 16 vCPUs (AMD EPYC), summing to 7.8 min.", "BoltzTraP2, band interpolation and Boltzmann transport, 5 runs (12 atoms, 9 bands): from 3 s (48 irreducible k-points) to 24 s (2,002 irreducible k-points) on 4 vCPUs (AMD EPYC), summing to 43 s.", "Together these used 2.1 vCPU-hours."]}}